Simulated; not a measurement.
{"formula": "CaMg2Au2In2", "space_group": "R-3m", "property": "Mössbauer parameters", "of": {"nucleus": "197Au"}, "method": {"name": "r²SCAN", "program": "dft", "known_error": "Those of linear gold(I) were 11 to 38% too small, and those of square-planar gold(III) up to 1.9 mm/s off, most of all where the measured one is near zero."}, "notes": ["Spin–orbit coupling is left out, which can move the gradients at and beside Au and In. In our tests it moved some heavy elements' by next to nothing, and Bi's in Bi₂Se₃ by over half.", "The line was fitted to shifts from −1.47 to +2.45 mm/s, so one outside that range may be further off."], "values": {"sites": {"Au": {"isomer_shift_mm_per_s": null, "quadrupole_splitting_mm_per_s": 1.98, "Vzz_1e21_V_per_m2": 18.7, "asymmetry": 0, "Vzz_axis": "along c (towards a neighbouring Mg)"}}}, "structure": {"cell": {"a": 4.713, "c": 24.775}, "sites": [["Ca", "3a", 0, 0, 0], ["Mg", "6c", 0, 0, 0.1345], ["Au", "6c", 0, 0, 0.2449], ["In", "6c", 0, 0, 0.4086]], "relaxed_in": "r²SCAN", "starting_structure": "a calculated one from the Alexandria database"}, "ground_state": {"method": "r²SCAN", "program": "dft", "energy_above_hull_meV_per_atom": 73, "magnetic_order": "none"}, "notes_on_the_results": {"notes": ["The parameters are for atoms at rest. Velocities are for the γ ray of 77.3 keV. The splitting has the sign of eQVzz, for the ground level's tabulated quadrupole moment Q of +547 mb (Stone, IAEA, INDC(NDS)-0833, 2021).", "At Au the isomer shift comes out as +4.03 mm/s.", "By Löwdin's projections in the DFT code, Au's d orbitals hold 9.69 electrons, and dxy + dx²−y² − (dxz + dyz)/2 − dz² is −0.04, with z along the axis of Vzz. These counts move charge from anions to cations, so they compare only between sites with like neighbours, and to about 0.03 electron. A positive imbalance makes Vzz more positive, but uneven p orbitals, which aren't counted, often outweigh it.", "The isomer shift is against a source in Pt, from the density at the nucleus by a straight line that is fitted to the measured shifts of 12 sites. It misses those by nearly a fifth of their range, so the shift isn't given as a value."]}, "run_times": {"this_property": ["r²SCAN single point with electric field gradients (7 atoms, 2,916 k-points): 35 s on 4 vCPUs (Intel Xeon).", "r²SCAN single point with electric field gradients on a coarser k-mesh as a check (7 atoms, 1,323 k-points): 44 s on 4 vCPUs (Intel Xeon).", "r²SCAN single point (7 atoms, 578 k-points): 15 s on 4 vCPUs (AMD EPYC).", "Together these used 6.3 vCPU-minutes."]}}